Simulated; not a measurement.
{"formula": "SrCuRuO6", "space_group": "C2", "property": "band gap", "method": {"name": "HSE06, without phonons or spin–orbit coupling", "program": "dft", "known_error": "In our one test on a magnet of a 4d or 5d metal HSE06's gap was about 2 eV wider than the measured one, and in 44 magnetic insulators of 3d metals it missed by 0.7 eV on average."}, "notes": ["An atomic sphere holds only a third to three quarters of a 4d or 5d ion's spin.", "Coordinates of k are in the reciprocal axes of the conventional cell.", "The remaining notes are on the crystal's structure and ground state.", "r²SCAN can choose the wrong magnetic order, or give one to a crystal that really has none."], "caution": "Some of these results are doubtful; see the notes after them.", "values": {"band_gap_eV": 1.07, "gap_type": "direct", "valence_top_at": "zone-boundary point k = (0, 1, 0)", "conduction_bottom_at": "zone-boundary point k = (0, 1, 0)", "least_direct_gap_eV": 1.07, "sizes_of_the_largest_moments_within_atomic_spheres_μB": {"Ru": 0.42}}, "structure": {"cell": {"a": 5.398, "b": 8.536, "c": 5.233, "beta": 94.99}, "sites": [["Sr", "2a", 0, 0, 0], ["Cu", "2b", 0, 0.6947, 0.5], ["Ru", "2b", 0, 0.3512, 0.5], ["O", "4c", 0.1151, 0.5367, 0.7014], ["O", "4c", 0.1596, 0.2449, 0.7494], ["O", "4c", 0.193, 0.8477, 0.6678]], "relaxed_in": "r²SCAN", "starting_structure": "a calculated one from the Alexandria database"}, "ground_state": {"method": "r²SCAN", "program": "dft", "energy_above_hull_meV_per_atom": 117, "band_gap_eV": 0.07, "magnetic_order": "ferromagnetic", "kind_of_order_is_decided_in_this_method": false}, "notes_on_the_results": {"notes": ["Both edges belong to the majority spin.", "HSE06 can hold up moments and open a false gap in a compound of a 4d or 5d metal that is really a metal, as many ruthenates and molybdates are.", "The remaining notes are on the crystal's structure and ground state.", "The magnetic order is undecided, since the lowest states are too close to rank with confidence.", "The gap depends on the order: in r²SCAN and on the same k-points, another state, with opposed spins and no net moment, has a gap of 0.32 eV.", "The ground state leaves out spin–orbit coupling, which is strong on Ru, and can change or remove the moments, and with them the order and any gap."]}, "run_times": {"this_property": ["HSE06 single point with band energies, 2 runs (9 atoms, 63 k-points, spin-polarised): 24 s (bands at 5 k-points) and 39 s (bands at 8 k-points) on 16 vCPUs (AMD EPYC)."]}}